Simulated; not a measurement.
{"formula": "Zr3Co8Al", "space_group": "R3m", "property": "electric field gradients and quadrupole couplings", "method": {"name": "r²SCAN", "program": "dft", "known_error": "In our tests on 74 crystals, none a known magnet or with a U, 83 quadrupole couplings lay typically 10% from the measured ones, but small ones can be far off, and in four salts with nearly degenerate d orbitals Fe's Mössbauer splittings were mostly 1.6 to 3 times too large."}, "notes": ["The gradients are for atoms at rest. Vzz is the tensor's principal value of largest size. A coupling is the size of eQVzz/h, for the isotope's tabulated quadrupole moment Q (Stone, IAEA, INDC(NDS)-0833, 2021). A site's number counts its element's sites in the structure's order.", "The gradients are those of the magnetic state, whose order, uneven filling of the orbitals or slight distortion can give a site a gradient or an asymmetry that the structure's symmetry forbids. Where it makes a site's atoms differ, the largest is given. An NQR line leaves out the hyperfine field of that order, which would split it.", "The remaining notes are on the crystal's structure and ground state.", "r²SCAN puts the magnetic metals Cr, Fe and Co too low in energy beside many of their compounds, so one that has been made can seem unstable, most of all where that element is among its competing phases.", "r²SCAN can give a metal moments that are too large, or that the real one lacks, and can choose the wrong order."], "structure": {"cell": {"a": 4.852, "c": 23.8}, "sites": [["Zr", "3a", 0, 0, 0], ["Zr", "3a", 0, 0, 0.1272], ["Zr", "3a", 0, 0, 0.5087], ["Co", "3a", 0, 0, 0.3163], ["Co", "3a", 0, 0, 0.8163], ["Co", "9b", 0.1658, 0.8342, 0.9], ["Co", "9b", 0.167, 0.833, 0.3987], ["Al", "3a", 0, 0, 0.6314]], "relaxed_in": "r²SCAN", "starting_structure": "a calculated one from the Materials Project"}, "values": {"sites": {"Zr1": {"Vzz_1e21_V_per_m2": 0.33, "asymmetry": 0.0, "isotope": "91Zr", "quadrupole_coupling_size_MHz": 1.39, "highest_NQR_line_MHz": 0.416}, "Zr2": {"Vzz_1e21_V_per_m2": -0.59, "asymmetry": 0.0, "isotope": "91Zr", "quadrupole_coupling_size_MHz": 2.53, "highest_NQR_line_MHz": 0.758}, "Zr3": {"Vzz_1e21_V_per_m2": 0.8, "asymmetry": 0.0, "isotope": "91Zr", "quadrupole_coupling_size_MHz": 3.39, "highest_NQR_line_MHz": 1.02}, "Co1": {"Vzz_1e21_V_per_m2": -5.13, "asymmetry": 0.0, "isotope": "59Co", "quadrupole_coupling_size_MHz": 52.1, "highest_NQR_line_MHz": 11.2}, "Co2": {"Vzz_1e21_V_per_m2": -4.07, "asymmetry": 0.0, "isotope": "59Co", "quadrupole_coupling_size_MHz": 41.3, "highest_NQR_line_MHz": 8.86}, "Co3": {"Vzz_1e21_V_per_m2": -5.58, "asymmetry": 0.26, "isotope": "59Co", "quadrupole_coupling_size_MHz": 56.6, "highest_NQR_line_MHz": 12.1}, "Co4": {"Vzz_1e21_V_per_m2": -4.66, "asymmetry": 0.47, "isotope": "59Co", "quadrupole_coupling_size_MHz": 47.3, "highest_NQR_line_MHz": 9.9}, "Al": {"Vzz_1e21_V_per_m2": -0.19, "asymmetry": 0.0, "Vzz_axis": "along c (towards a neighbouring Zr)", "isotope": "27Al", "quadrupole_coupling_size_MHz": 0.68, "highest_NQR_line_MHz": 0.204}}}, "ground_state": {"method": "r²SCAN", "program": "dft", "energy_above_hull_meV_per_atom": 65, "magnetic_order": "ferromagnetic"}, "notes_on_the_results": {"notes": ["By Löwdin's projections, Al's p orbital along the axis of Vzz holds 0.91 electrons, and the two across it 0.90 each on average. These counts move charge from anions to cations, so they compare only between sites with like neighbours, and to about 0.03 electron. In our tests an imbalance of under 0.2 electron followed the gradient poorly.", "At Zr1, Zr2, Zr3, Co1, Co2, Co3 and Co4, a coarser mesh of k-points may change the gradient by up to a quarter, or by 0.04 × 10²¹ V/m² where it is small."]}, "run_times": {"this_property": ["r²SCAN single point with electric field gradients, 2 runs (12 atoms, spin-polarised): 68 s (500 k-points) and 2.6 min (1,323 k-points) on 16 vCPUs (Intel Xeon).", "r²SCAN single point (12 atoms, 784 k-points, spin-polarised): 1.8 min on 16 vCPUs (Intel Xeon).", "Together these used 88 vCPU-minutes."]}}